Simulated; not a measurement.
{"material": "Pnma NiGe(001) on Pm-3m TbZn(100)", "family": "joints between two conductors", "design": {"substrate": "TbZn", "film": "NiGe", "fit": 1}, "method": "One abrupt interface between two stoichiometric slabs in vacuum, at 0 K, with the film strained to the substrate. Each crystal was relaxed beforehand in r²SCAN+rVV10 in VASP. The learned potential PET-MAD ranked its faces and endings, and with D3 chose the arrangement, and but for a ferromagnet set the film's thinning and inner displacements and each slab's far face, which DFT holds as they are. r²SCAN+rVV10 in our DFT code (PAW, 480 eV, dipole correction) relaxed up to 6 Å on each side of the interface, and the same atoms of each slab alone, for up to three pairs of endings. The values are those of the pair with the highest work of separation less what its two cuts cost in the potential.", "check_against_measurements": {"summary": "The works were compared with published values for 30 pairs. The 6 pairs of solid elements, whose values rest on estimated surface energies, were 0.27 J/m² off (root mean square), but the 24 of a metal on a carbide, nitride or boride, mostly measured as liquid drops and then raised by 28% (the median by which the solid metals' calculated surface energies exceed their liquids' measured surface tensions), were 1.3 J/m² too high on average, and their differences hardly beat predicting none (1.15 against 1.26 J/m²). The work functions of 41 faces, nearly all of elements, were 0.31 eV off, and 0.11 eV too low on average. Works between other compounds, and the distance, are unchecked. About a fifth of the library was added after this comparison: most of its magnets, ordered alloys and semimetals, every crystal of over 24 atoms, and those with Pr, Nd or a noble gas.", "properties": {"work of separation": {"bar": "missed, with an error in a change of 1.18 J/m², against a bar of 0.45 and 1.44 for predicting no change", "least_change_taken_as_resolved": "1.45 J/m²"}, "contact potential": {"bar": "missed, with an error in a change of 0.41 eV, against a bar of 0.30 and 0.82 for predicting no change", "least_change_taken_as_resolved": "0.45 eV"}}}, "warnings": ["The 4f electrons of Tb are held in the core, as for a trivalent atom.", "Nothing tests whether the two crystals would react, or whether this interface could be grown. Other faces, endings or oxygen contents can give very different values."], "caution": "Some of these results are doubtful; see the notes after them.", "substrate": {"formula": "TbZn", "space_group": "Pm-3m", "lattice_lengths_A": [3.546, 3.546, 3.546], "face": "(100)", "cells_in_the_ending": 1, "outer_planes_before_relaxing": "Tb, Zn at 1.8 Å", "bare_work_function_eV": 3.13}, "film": {"formula": "NiGe", "space_group": "Pnma", "lattice_lengths_A": [5.315, 3.426, 5.777], "face": "(001)", "cells_in_the_ending": 1, "outer_planes_before_relaxing": "Ge, Ni at 0.6 Å, Ni at 1.3 Å, Ge at 1.9 Å", "bare_work_function_eV": 4.46}, "fit": "2 cells of NiGe(001) on 3 of TbZn(100), with [010] along [010], in 37.7 Å² and 56 atoms; the film is strained by +3.5% and +0.1% in the plane and −2.1% along its normal", "values": {"work_of_separation_J_per_m2": 3.16, "shortest_distance_across_A": 2.82, "contact_potential_eV": 1.33}, "standard_errors": {}, "definitions": {"work_of_separation_J_per_m2": "The energy to part the interface into two relaxed slabs, with the film still strained.", "shortest_distance_across_A": "The shortest distance between an atom of the substrate and one of the film.", "contact_potential_eV": "The film's work function less the substrate's, on the bare faces that join."}, "search": ["the learned potential PET-MAD, with D3's dispersion, relaxed 32 placings of 2 pairs of endings, and has a work of separation of 3.05 J/m² for this one", "TbZn ends, before relaxing and in one cell of its face, in Tb, Zn at 1.8 Å", "NiGe ends, before relaxing and in one cell of its face, in Ge, Ni at 0.6 Å, Ni at 1.3 Å, Ge at 1.9 Å", "the potential has no spin, and was given Y in place of Tb"], "other_endings": ["in the same DFT with TbZn ending in Zn, Tb at 1.8 Å, which ranks 0.31 J/m² behind: contact potential +0.16 eV and work of separation 2.86 J/m²"], "bonding": "shortest distance across 2.82 Å (Ge–Tb, the film's atom first); contacts within 1.17 times their covalent radii and 0.7 Å of both atoms' shortest: Ge–Tb 18.6 per nm² at 2.82–3.05 Å, Ni–Tb 15.9 per nm² at 2.83–3.36 Å", "structure": {"cell_A": [[3.546, 0.0, 0.0], [0.0, 10.639, 0.0], [0.0, 0.0, 38.4]], "symbols": "Zn Tb Zn Tb Zn Tb Zn Tb Zn Tb Zn Tb Zn Tb Zn Tb Zn Tb Zn Tb Zn Tb Zn Tb Ge Ni Ni Ge Ge Ni Ni Ge Ge Ni Ni Ge Ge Ni Ni Ge Ge Ni Ni Ge Ge Ni Ni Ge Ge Ni Ni Ge Ge Ni Ni Ge", "substrate_atoms": 24, "positions_from_the_learned_potential_A": [[1.77, 1.77, 7.11], [3.54, 10.63, 8.72], [1.78, 1.77, 10.52], [0.0, 0.0, 12.28], [1.77, 1.77, 14.06], [3.54, 10.61, 15.75], [1.77, 1.74, 17.37], [3.52, 0.1, 19.13], [1.77, 5.32, 7.11], [3.54, 3.54, 8.72], [1.78, 5.32, 10.52], [0.0, 3.55, 12.28], [1.77, 5.32, 14.06], [3.54, 3.59, 15.98], [1.77, 5.41, 17.59], [1.73, 3.37, 19.91], [1.77, 8.86, 7.11], [3.54, 7.09, 8.72], [1.78, 8.87, 10.52], [0.0, 7.09, 12.28], [1.77, 8.87, 14.06], [0.0, 7.09, 15.81], [1.76, 8.8, 17.56], [3.52, 7.11, 19.44], [3.52, 2.81, 31.29], [1.75, 4.28, 30.8], [1.75, 1.7, 30.26], [3.52, 0.15, 29.81], [1.75, 3.36, 28.6], [3.52, 1.79, 28.12], [3.52, 9.8, 27.47], [1.75, 0.75, 26.9], [3.52, 2.8, 25.86], [1.75, 4.38, 25.28], [1.75, 1.75, 24.64], [3.52, 0.22, 24.05], [1.75, 3.39, 22.99], [3.52, 1.86, 22.31], [3.52, 9.79, 21.89], [1.75, 0.67, 21.27], [3.52, 8.13, 31.29], [1.75, 9.6, 30.8], [1.75, 7.02, 30.26], [3.52, 5.47, 29.81], [1.75, 8.68, 28.6], [3.52, 7.11, 28.12], [3.52, 4.48, 27.47], [1.75, 6.07, 26.9], [3.52, 8.15, 25.83], [1.75, 9.74, 25.24], [1.75, 7.08, 24.66], [3.52, 5.48, 24.14], [1.75, 8.68, 22.95], [3.52, 7.13, 22.52], [3.52, 4.52, 21.87], [1.75, 6.0, 21.35]], "relaxed_positions_A": [[1.77, 1.77, 7.11], [3.54, 10.63, 8.72], [1.78, 1.77, 10.52], [0.0, 0.0, 12.28], [1.77, 1.77, 14.06], [3.54, 10.62, 15.7], [1.77, 1.78, 17.33], [3.53, 0.13, 19.08], [1.77, 5.32, 7.11], [3.54, 3.54, 8.72], [1.78, 5.32, 10.52], [0.0, 3.55, 12.28], [1.77, 5.32, 14.06], [3.54, 3.62, 15.91], [1.77, 5.42, 17.58], [1.75, 3.37, 19.93], [1.77, 8.86, 7.11], [3.54, 7.09, 8.72], [1.78, 8.87, 10.52], [0.0, 7.09, 12.28], [1.77, 8.87, 14.06], [-0.0, 7.08, 15.78], [1.77, 8.84, 17.44], [3.53, 7.18, 19.43], [3.53, 2.77, 31.28], [1.75, 4.24, 30.79], [1.75, 1.67, 30.25], [3.53, 0.11, 29.81], [1.75, 3.33, 28.6], [3.53, 1.75, 28.12], [3.53, 9.76, 27.47], [1.75, 0.71, 26.89], [3.53, 2.76, 25.85], [1.75, 4.36, 25.27], [1.75, 1.73, 24.6], [3.53, 0.17, 24.02], [1.75, 3.41, 22.98], [3.53, 1.83, 22.33], [3.53, 9.74, 21.85], [1.76, 0.64, 21.25], [3.53, 8.09, 31.28], [1.75, 9.56, 30.79], [1.75, 6.99, 30.25], [3.53, 5.43, 29.81], [1.75, 8.65, 28.6], [3.53, 7.07, 28.12], [3.53, 4.44, 27.47], [1.75, 6.03, 26.89], [3.53, 8.1, 25.83], [1.75, 9.72, 25.22], [1.75, 7.05, 24.66], [3.53, 5.43, 24.1], [1.75, 8.63, 22.91], [3.53, 7.1, 22.5], [3.53, 4.52, 21.82], [1.76, 6.01, 21.28]], "largest_force_eV_per_A": 0.013}, "notes_on_the_results": {"known_limit": "The crystals have begun to react or mix, which the values include, where atoms have lost at least half of their shortest bonds to their own crystal and are bonded to the other: 1 Tb of TbZn (from Zn to Ni). Where our DFT code holds a lanthanide's 4f shell in the core, it uses pslibrary's PAW files with an added f projector. That projector was set by agreement with VASP, so a repeat in VASP isn't wholly independent. Where a line on other endings gives only their values, their warnings weren't printed. Such an ending may have a field, charge in its bands, next to no gap or rearranged atoms, as about half of those in a test of junctions did.", "warnings": ["The interface has rearranged, moving an atom of Tb in TbZn by 1.9 Å. The work includes that, and another search could end elsewhere."]}, "run_times": ["structure search with the learned potential PET-MAD and D3 (56 atoms): 141 s on 16 vCPUs (AMD EPYC).", "r²SCAN+rVV10 relaxation of a slab in our DFT code, 5 runs (24 to 56 atoms): 28 to 139 s each on 16 vCPUs (AMD EPYC).", "r²SCAN+rVV10 single point of a slab in our DFT code, 4 runs (24 to 56 atoms): 27 to 144 s each on 16 vCPUs (AMD EPYC, Intel Xeon).", "r²SCAN+rVV10 single point of a slab in our DFT code (24 atoms): 81 s on 16 vCPUs (AMD EPYC)."]}